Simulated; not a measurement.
{"formula": "Sr2CaP2", "space_group": "Cmc2_1", "property": "orbital make-up of the electronic states", "method": {"name": "r²SCAN+rVV10, with Löwdin's projections of the states", "program": "our DFT code", "known_error": "In our tests on 61 crystals, our DFT code and VASP agreed within 0.05 eV on a centre and 1 point on a share nine times in ten, but another choice of orbitals often changes a share by 10 to 60% of itself, and typically moves a centre by 0.1 eV, or by 0.3 for an early metal's d and 0.7 for a metal's p."}, "notes": ["Our DFT code projects the states on free atoms' orbitals, made orthogonal by Löwdin's method, and our own script averages over energy, so counts and shares are approximate.", "A shell's centre is the mean energy of the middle 80% of its filled states, over all its element's atoms, and its marks are the means around their 10% and 90% points. Its count includes its share of the bonds, so a formally empty shell has one too.", "Energies are from the valence-band top, and states are counted down to −17 eV. A shell may have gaps between its marks, so its centre is a mean and needn't be a level. Weight in a distant band can pull a mark far out, and the centre too.", "The shares of the highest filled and the lowest empty state are means over any states that are degenerate with them. Those within 0.3 eV can differ, since a flatter band nearby can outweigh that state.", "The rest of the states lies in shells that aren't named, such as most elements' outer s, or in no orbital, as between the atoms. Most metals' empty p shells aren't projected on, so their neighbours' counts and shares take in part of that weight.", "The empty d shells of Sr and Ca are projected on for the shares, and not for the counts.", "The d shells of Sr and Ca are wide enough to take in part of the neighbours' states, so their weight in the filled states can be too high.", "The remaining notes are on the crystal's structure and ground state.", "The gap in r²SCAN+rVV10 is typically 20 to 30% too narrow, by our tests."], "structure": {"cell": {"a": 4.49, "b": 17.116, "c": 7.728}, "sites": [["Sr", "4a", 0, 0.0436, 0], ["Sr", "4a", 0, 0.2034, 0.3419], ["Ca", "4a", 0, 0.4033, 0.1477], ["P", "4a", 0, 0.1792, 0.7453], ["P", "4a", 0, 0.4407, 0.7902]], "relaxed_in": "r²SCAN+rVV10", "starting_structure": "a calculated one, made by putting other elements into a structure from the Materials Project or the Crystallography Open Database and relaxing it with the learned potential PET-OMat"}, "values": {"filled_shells": {"P 3p": {"electrons_per_atom": 5.0, "centre_eV": -0.96, "lower_mark_eV": -1.9, "upper_mark_eV": -0.4}}, "shares_within_0.3_eV_of_the_valence_band_top_percent": {"P 3p": 81, "Sr 4d": 10, "Ca 3d": 5, "the rest": 4}, "shares_within_0.3_eV_of_the_conduction_band_bottom_percent": {"Sr 4d": 71, "Ca 3d": 17, "P 3p": 4, "the rest": 8}, "shares_of_the_highest_filled_state_percent": {"P 3p": 93, "Sr 4d": 3, "the rest": 4}, "shares_of_the_lowest_empty_state_percent": {"Sr 4d": 76, "Ca 3d": 15, "P 3p": 2, "the rest": 8}}, "ground_state": {"method": "r²SCAN+rVV10", "program": "our DFT code", "energy_above_hull_meV_per_atom": 23, "magnetic_order": "none"}, "run_times": {"this_property": ["Our DFT code, r²SCAN+rVV10 single point with density of states, 2 runs (10 atoms, 144 k-points, 1,183-point k-mesh for the density of states): 46 to 47 s each on 16 vCPUs (AMD EPYC).", "Of these, the runs added for the analysis of the shells (methods run: r²SCAN+rVV10) used 13 vCPU-minutes.", "Of these, the runs added for the analysis of the band edges (methods run: r²SCAN+rVV10) used 12 vCPU-minutes.", "A calculation may also rest on runs that weren't added for it."]}}